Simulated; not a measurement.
{"formula": "SrCaY4S8", "space_group": "R3m", "property": "lattice thermal conductivity", "of": {"temperature_K": 300}, "method": {"name": "the phonons' Boltzmann equation with three-phonon, four-phonon and isotope scattering, and wave-like tunnelling between branches, on forces from r²SCAN+rVV10", "program": "The DFT code, phono3py 4.13 and FourPhonon 1.3, with our own scripts for the force constants", "known_error": "In our test of r²SCAN near 300 K on 44 crystals that are bonded in three dimensions, it lay typically 13% above single crystals' measured values and 50% above polycrystals', and one in ten was off by a factor of 2."}, "notes": ["The crystal is taken as perfectly ordered, and any mixing of its elements on one kind of site, as in a solid solution, would usually lower the conductivity, and greatly if their masses differ widely.", "The conductivity is a mean over directions, for the perfect lattice as it is at 0 K, whether or not that survives to this temperature.", "The force constants were fitted to the forces in 100 randomly displaced supercells, with Born charges found by perturbation theory with r²SCAN.", "The strongest bonds set the cubic forces' share, which says little of a loosely held atom.", "The carriers' medians are weighted by the heat that each mode carries, and that of the free path needn't be the product of the other two. These medians follow whichever modes still carry the heat, so more scattering can raise them.", "Branches are counted from the lowest at each wavevector.", "The phonons' mesh has 729 wavevectors, and a listed mode's share of the heat is that of all its equivalent wavevectors together. The modes nearest Γ also stand for the longer waves that the mesh misses, so their shares, and those of the lowest frequencies, depend on the mesh.", "Tunnelling between branches is in the conductivity, and is left out of the shares of the heat and of the medians.", "An element's sites are numbered in the order in which the structure lists them.", "Wavevectors q are in the reciprocal axes of the conventional cell.", "The remaining notes are on the crystal's structure and ground state.", "The gap in r²SCAN+rVV10 is typically 20 to 30% too narrow, by our tests."], "structure": {"cell": {"a": 8.092, "c": 20.25}, "sites": [["Sr", "3a", 0, 0, 0], ["Ca", "3a", 0, 0, 0.3748], ["Y", "3a", 0, 0, 0.6222], ["Y", "9b", 0.1698, 0.8302, 0.8313], ["S", "3a", 0, 0, 0.239], ["S", "3a", 0, 0, 0.7558], ["S", "9b", 0.1575, 0.8425, 0.0923], ["S", "9b", 0.1725, 0.8275, 0.5742]], "relaxed_in": "r²SCAN+rVV10", "starting_structure": "a calculated one from the Alexandria database"}, "values": {"conductivity_W_per_m_K": 4.1, "conductivity_by_axis_W_per_m_K": {"a": 4.0, "b": 4.0, "c": 4.2}, "isotopically_pure_conductivity_W_per_m_K": 4.1, "conductivity_in_100_nm_grains_W_per_m_K": 2.4, "conductivity_by_axis_within_one_100_nm_grain_W_per_m_K": {"a": 2.4, "b": 2.4, "c": 2.5}, "frequency_below_which_heat_is_carried_in_100_nm_grains_cm-1": {"50%": 52, "90%": 147}, "percent_of_heat_by_the_lowest_three_branches_in_100_nm_grains": 60, "lattice_thermal_diffusivity_mm2_per_s": 2.9, "isochoric_heat_capacity_MJ_per_m3_K": 1.4, "heat_carriers": {"median_free_path_nm": 62, "median_speed_km_per_s": 2.4, "median_lifetime_ps": 23, "percent_of_heat_capacity_that_carries_half_the_heat": 0.78}, "frequency_below_which_heat_is_carried_cm-1": {"50%": 39, "90%": 111}, "percent_of_heat_by_frequency_cm-1": {"0 to 20": 11, "20 to 40": 43, "40 to 60": 19, "60 to 80": 10, "80 to 100": 5, "100 to 120": 3, "120 to 140": 2, "140 to 160": 2, "over 160": 5}, "percent_of_heat_by_branch": {"1": 19, "2": 32, "3": 24, "4": 2, "5": 3, "6": 6, "7 to 42": 14}, "modes_that_carry_the_most_heat": [{"branch": 3, "at": "q = (1/9, 0, 0)", "equivalent_wavevectors": 6, "frequency_cm-1": 28, "speed_km_per_s": 5.2, "lifetime_ps": 76, "percent_of_heat": 7.9}, {"branch": 2, "at": "q = (1/9, 0, 0)", "equivalent_wavevectors": 6, "frequency_cm-1": 13, "speed_km_per_s": 2.5, "lifetime_ps": 140, "percent_of_heat": 3.5}, {"branch": 3, "at": "q = (1/9, 0, 1/3)", "equivalent_wavevectors": 6, "frequency_cm-1": 39, "speed_km_per_s": 5.0, "lifetime_ps": 39, "percent_of_heat": 3.5}, {"branch": 3, "at": "q = (0, 0, 1/3)", "equivalent_wavevectors": 2, "frequency_cm-1": 30, "speed_km_per_s": 5.3, "lifetime_ps": 75, "percent_of_heat": 3.3}, {"branch": 3, "at": "q = (0, 1/9, 1/3)", "equivalent_wavevectors": 6, "frequency_cm-1": 37, "speed_km_per_s": 4.8, "lifetime_ps": 33, "percent_of_heat": 2.8}, {"branch": 2, "at": "q = (1/9, 0, 1/3)", "equivalent_wavevectors": 6, "frequency_cm-1": 20, "speed_km_per_s": 2.7, "lifetime_ps": 96, "percent_of_heat": 2.5}, {"branch": 2, "at": "q = (0, 1/9, 1/3)", "equivalent_wavevectors": 6, "frequency_cm-1": 19, "speed_km_per_s": 2.5, "lifetime_ps": 98, "percent_of_heat": 2.2}, {"branch": 1, "at": "q = (0, 1/9, 1/3)", "equivalent_wavevectors": 6, "frequency_cm-1": 19, "speed_km_per_s": 2.6, "lifetime_ps": 77, "percent_of_heat": 1.9}], "heat_capacity_weighted_anharmonic_linewidth_percent_of_frequency": 1.3, "cubic_forces_at_classical_thermal_displacements_percent_of_harmonic": 19, "four_phonon_percent_of_heat_carrying_phonons_scattering": 6, "tunnelling_percent_of_conductivity": 5}, "ground_state": {"method": "r²SCAN+rVV10", "program": "dft", "energy_above_hull_meV_per_atom": 136, "magnetic_order": "none"}, "notes_on_the_results": {"notes": ["The conductivity would be 6% higher without four-phonon scattering, and 1% lower in the relaxation-time approximation.", "Our own correction for the longest sound waves, which phono3py's mesh samples poorly, gives 13% of the conductivity.", "The grains' walls are taken to scatter every phonon. The conductivity in grains includes 0.18 W/(m K) of tunnelling, which was calculated again with the walls' scattering added to the modes' widths. The values by axis within one grain include tunnelling.", "Tunnelling isn't calculated again for the mean values without four-phonon scattering and with one isotope of each element, but is held at 0.19 W/(m K).", "By the fitted force constants, the lowest optical mode at Γ is 59 cm⁻¹, with 40% of its kinetic energy on Y (40% on Y2), 34% on Sr and 26% on S; and the lowest mode of the waves that double the cell, at q = (1/2, 0, 1/2), is 38 cm⁻¹, moving the atoms mostly perpendicular to c, with 34% of its kinetic energy on S (16% on S3 and 14% on S4), 33% on Y (27% on Y2) and 31% on Sr. Under 40 cm⁻¹ the fit can be off by tens of cm⁻¹, and can hide a weak instability. A mode can be low because its atoms are heavy, so these shares needn't show which atom is held most loosely.", "A separate calculation of its harmonic spectrum, by frozen waves, found no imaginary mode at its own wavevectors."]}, "run_times": {"this_property": ["Drawing of randomly displaced supercells: 1 s on 4 vCPUs (Intel Xeon).", "r²SCAN+rVV10 single point, 104 runs: from 5 s (42 atoms, 4 k-points) to 61 s (70 atoms, 2×2×2 k-mesh) on 16 vCPUs, summing to 22 min.", "r²SCAN DFPT permittivity and Born charges with their ground state (14 atoms, 50 k-points, further k-points of its own for the field's response): 30 s on 16 vCPUs (Intel Xeon).", "phono3py and FourPhonon, phonon Boltzmann transport with three-phonon scattering and randomly sampled four-phonon processes, after a fit of force constants to given forces (14 atoms, 729 three-phonon q-points): 5.7 min on 16 vCPUs (AMD EPYC).", "Together these used 7.6 vCPU-hours."]}}